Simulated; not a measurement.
{"formula": "C14H14CdO8", "space_group": "P-1", "property": "Bader charges", "method": {"name": "r²SCAN+rVV10, with Bader's analysis of the density", "program": "our DFT code", "known_error": "In our tests on over 100 crystals, our DFT code's and VASP's mean charges of an element differed by 0.01 e in the median, and by about 0.3 e at most, in perchlorates, where our DFT code's match a calculation with all the electrons."}, "notes": ["Sites are numbered by element in the order of the structure's list, and are given only where an element's atoms differ by 0.05 e or more.", "A Bader charge is not an oxidation state: in a salt it's usually smaller, and in an alloy it also counts how the atoms share the space.", "Our own script averages the atoms' charges, and gives any maximum of the density on a bond between two like atoms of a non-metal or metalloid to those atoms.", "The remaining notes are on the crystal's structure and ground state.", "The gap in r²SCAN+rVV10 is typically 20 to 30% too narrow, by our tests."], "values": {"mean_charges_e": {"Cd": 1.42, "H": 0.23, "C": 0.37, "O": -1.23}, "charges_of_unlike_sites_e": {"H1": 0.03, "H2": 0.03, "H3": 0.11, "H4": 0.64, "H5": 0.07, "H6": 0.07, "H7": 0.64, "H8": 0.66, "H9": 0.1, "H10": 0.63, "H11": 0.07, "H12": 0.1, "H13": 0.04, "H14": 0.04, "C1": -0.04, "C2": -0.04, "C3": -0.02, "C4": 0.0, "C5": -0.02, "C6": 1.73, "C7": 1.72, "C8": 0.47, "C9": 0.47, "C10": 0.49, "C11": 0.01, "C12": 0.5, "C13": -0.02, "C14": -0.02, "O1": -1.28, "O2": -1.26, "O3": -1.26, "O4": -1.25, "O5": -1.24, "O6": -1.25, "O7": -1.16, "O8": -1.16}, "mean_basin_volumes_Å3": {"Cd": 15.0, "H": 4.9, "C": 9.0, "O": 15.7}}, "structure": {"cell": {"a": 6.884, "b": 8.092, "c": 12.956, "alpha": 90.99, "beta": 83.46, "gamma": 71}, "sites": [["Cd", "2i", 0.1218, 0.2712, 0.0175], ["H", "2i", 0.0569, 0.8345, 0.4541], ["H", "2i", 0.0811, 0.6733, 0.6142], ["H", "2i", 0.077, 0.4704, 0.2483], ["H", "2i", 0.1457, -0.0034, 0.8699], ["H", "2i", 0.136, 0.0419, 0.6929], ["H", "2i", 0.2107, -0.0008, 0.3385], ["H", "2i", 0.3088, 0.6737, 0.0585], ["H", "2i", 0.3827, -0.0317, 0.8863], ["H", "2i", 0.2618, 0.6692, 0.7817], ["H", "2i", 0.2215, 0.8387, 0.9964], ["H", "2i", 0.3102, 0.4688, 0.7091], ["H", "2i", 0.3062, 0.8151, 0.2468], ["H", "2i", 0.3713, 0.7706, 0.4276], ["H", "2i", 0.3842, 0.6315, 0.5936], ["C", "2i", 0.0703, 0.3382, 0.3903], ["C", "2i", 0.0931, 0.1789, 0.5523], ["C", "2i", 0.1565, 0.4167, 0.3139], ["C", "2i", 0.1762, 0.266, 0.4746], ["C", "2i", 0.1983, 0.1107, 0.6336], ["C", "2i", 0.232, 0.0642, 0.1806], ["C", "2i", 0.2884, 0.4449, 0.8703], ["C", "2i", 0.3122, 0.9459, 0.266], ["C", "2i", 0.3523, 0.5294, 0.7758], ["C", "2i", 0.3574, 0.4241, 0.3182], ["C", "2i", 0.3751, 0.2806, 0.481], ["C", "2i", 0.3938, 0.129, 0.6409], ["C", "2i", 0.4638, 0.3602, 0.4008], ["C", "2i", 0.4805, 0.2129, 0.5666], ["O", "2i", 0.0442, 0.1019, 0.1687], ["O", "2i", 0.093, 0.4719, 0.8891], ["O", "2i", 0.1838, 0.7451, 0.0316], ["O", "2i", 0.2372, 0.0087, 0.9196], ["O", "2i", 0.3545, 0.1222, 0.1239], ["O", "2i", 0.4143, 0.3491, 0.9235], ["O", "2i", 0.4326, 0.4973, 0.2353], ["O", "2i", 0.4827, 0.0587, 0.7254]], "relaxed_in": "r²SCAN+rVV10", "starting_structure": "a measured one from the Crystallography Open Database"}, "ground_state": {"method": "r²SCAN+rVV10", "program": "our DFT code", "energy_above_hull_meV_per_atom": 173, "magnetic_order": "none"}, "run_times": {"this_property": ["Our DFT code, r²SCAN+rVV10 single point with Bader charges (74 atoms, 72 k-points): 78 s on 16 vCPUs (AMD EPYC)."]}}